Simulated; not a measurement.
{"formula": "CsAgB2Cl8", "space_group": "P-3", "property": "refractive index and optical absorption", "method": {"name": "r²SCAN+rVV10 by independent particles, moved to HSE06's gap, without excitons, local fields, phonons or spin–orbit coupling", "program": "dft", "known_error": "In our tests on 54 crystals with direct gaps over 1.2 eV, it missed the refractive index measured below the gap by 3% on average, while Abbe numbers were about a quarter too high, and absorption near the edge was often only half the measured."}, "notes": ["The onsets rest on HSE06's gap, which is too narrow in such halides, and leave out excitons, which lower a real edge and so take back part of that error. In our tests on five, that gap lay from 1.5 eV under the measured edge of absorption to 0.3 above it.", "The remaining notes are on the crystal's structure and ground state.", "r²SCAN+rVV10 puts Cu's and Ag's filled d levels too high, so such a compound's gap is typically 1 to 2 eV too narrow, and can close."], "caution": "Some of these results are doubtful; see the notes after them.", "structure": {"cell": {"a": 6.061, "c": 8.968}, "sites": [["Cs", "1a", 0, 0, 0], ["Ag", "1b", 0, 0, 0.5], ["B", "2d", "1/3", "2/3", 0.2527], ["Cl", "2d", "1/3", "2/3", 0.0457], ["Cl", "6g", 0.0328, 0.3853, 0.3195]], "relaxed_in": "r²SCAN+rVV10", "starting_structure": "a calculated one from the Alexandria database"}, "values": {"refractive_index_at_long_wavelengths": 1.75, "electronic_permittivity": 3.08, "refractive_index_at_589_nm": 1.78, "refractive_index_at_589_nm_by_polarisation": {"across c": 1.78, "along c": 1.77}, "birefringence_at_long_wavelengths": 0.007, "birefringence_at_589_nm": 0.007, "abbe_number": 50, "onset_of_direct_absorption_at_1_per_μm_eV": 5.99, "onset_above_band_gap_eV": 0.3, "onset_of_direct_absorption_at_10_per_μm_eV": 6.91, "direct_absorption_at_589_nm_per_μm": 0, "efficiency_of_an_ideal_solar_cell_0.5_μm_thick_by_direct_absorption_percent": 0.0}, "ground_state": {"method": "r²SCAN+rVV10", "program": "dft", "energy_above_hull_meV_per_atom": 12, "magnetic_order": "none"}, "notes_on_the_results": {"notes": ["Every transition is moved up by 1.12 eV, which makes the least direct gap 5.81 eV, as in HSE06. The band gap in HSE06 is 5.69 eV, and without phonons nothing is absorbed between the two.", "The transition across r²SCAN+rVV10's least direct gap, at M, is forbidden or nearly so: its Kane energy 2|p|²/m is under 0.01 eV. The first transition at that point whose mean Kane energy is 1 eV or more lies 1.19 eV higher.", "Some polarisation reaches 1 per μm at 5.95 eV, but from 6.30 to 6.69 eV none does, and only at 6.72 eV do they all. By axis, it is first reached at 5.95 eV across c and 6.72 eV along c. In between, the strongest absorption falls back to 0.00 per μm, at 6.48 eV.", "Up to 13 eV, the mean ε₂, smoothed by 0.1 eV, has peaks of 1.9 at 7.1 eV, 2.4 at 7.9 eV, 5.0 at 10.6 eV and 5.1 at 12.1 eV.", "A weaker band lies below the main absorption, and the onset at 1 per μm may be either's."]}, "run_times": {"this_property": ["HSE06 single point with band energies (12 atoms, 18 k-points, bands at 2 k-points): 9 s on 16 vCPUs (Intel Xeon).", "r²SCAN+rVV10 single point with independent-particle optics (12 atoms, 72 k-points, 98 bands, k·p interpolation between the k-points): 20 s on 4 vCPUs (AMD EPYC).", "r²SCAN+rVV10 single point with independent-particle optics (12 atoms, 72 k-points, 1 k-point for the optics, 31 empty bands): 11 s on 4 vCPUs (AMD EPYC).", "Together these used 4.5 vCPU-minutes."]}}